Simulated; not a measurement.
{"formula": "Y3AsO6", "space_group": "Cmc2_1", "property": "orbital make-up of the electronic states", "method": {"name": "r²SCAN, with Löwdin's projections of the states", "program": "our DFT code", "known_error": "In our tests on 61 crystals, our DFT code and VASP agreed within 0.05 eV on a centre and 1 point on a share nine times in ten, but another choice of orbitals often changes a share by 10 to 60% of itself, and typically moves a centre by 0.1 eV, or by 0.3 for an early metal's d and 0.7 for a metal's p."}, "notes": ["Our DFT code projects the states on free atoms' orbitals, made orthogonal by Löwdin's method, and our own script averages over energy, so counts and shares are approximate.", "A shell's centre is the mean energy of the middle 80% of its filled states, over all its element's atoms, and its marks are the means around their 10% and 90% points. Its count includes its share of the bonds, so a formally empty shell has one too.", "What a shell has below the lowest energy that is counted, as in the 2s bands of N, O and F, is left out, so its count can be short.", "Energies are from the valence-band top, and states are counted down to −12 eV, or −17 for As 4s. A shell may have gaps between its marks, so its centre is a mean and needn't be a level. Weight in a distant band can pull a mark far out, and the centre too.", "The shares of the highest filled and the lowest empty state are means over any states that are degenerate with them. Those within 0.3 eV can differ, since a flatter band nearby can outweigh that state.", "The rest of the states lies in shells that aren't named, such as most elements' outer s, or in no orbital, as between the atoms. Most metals' empty p shells aren't projected on, so their neighbours' counts and shares take in part of that weight.", "The d shell of Y is wide enough to take in part of the neighbours' states, so its weight in the filled states can be too high.", "The remaining notes are on the crystal's structure and ground state.", "The gap in r²SCAN is typically 20 to 30% too narrow, by our tests."], "values": {"filled_shells": {"Y 4d": {"electrons_per_atom": 1.2, "centre_eV": -3.27, "lower_mark_eV": -5.3, "upper_mark_eV": -1.9}, "As 4s": {"electrons_per_atom": 1.3, "centre_eV": -7.36, "lower_mark_eV": -9.9, "upper_mark_eV": -0.2}, "As 4p": {"electrons_per_atom": 1.7, "centre_eV": -4.56, "lower_mark_eV": -5.8, "upper_mark_eV": -0.8}, "O 2p": {"electrons_per_atom": 4.9, "centre_eV": -2.96, "lower_mark_eV": -5.3, "upper_mark_eV": -1.4}}, "shares_within_0.3_eV_of_the_valence_band_top_percent": {"O 2p": 66, "As 4s": 15, "As 4p": 11, "Y 4d": 4, "the rest": 3}, "shares_within_0.3_eV_of_the_conduction_band_bottom_percent": {"Y 4d": 39, "As 4p": 30, "O 2p": 16, "the rest": 15}, "shares_of_the_highest_filled_state_percent": {"O 2p": 69, "As 4s": 15, "As 4p": 10, "Y 4d": 4, "the rest": 2}, "shares_of_the_lowest_empty_state_percent": {"Y 4d": 36, "As 4p": 32, "O 2p": 19, "the rest": 12}}, "structure": {"cell": {"a": 8.775, "b": 11.015, "c": 5.864}, "sites": [["Y", "4a", 0, 0.0973, 0], ["Y", "8b", 0.1952, 0.3924, 0.0406], ["As", "4a", 0, 0.3243, 0.5922], ["O", "4a", 0, 0.279, 0.1281], ["O", "4a", 0, 0.4611, 0.7704], ["O", "8b", 0.1536, 0.2447, 0.7266], ["O", "8b", 0.1637, 0.0133, 0.2692]], "relaxed_in": "r²SCAN", "starting_structure": "a calculated one from the Alexandria database"}, "ground_state": {"method": "r²SCAN", "program": "our DFT code", "energy_above_hull_meV_per_atom": 72, "magnetic_order": "none"}, "run_times": {"this_property": ["Our DFT code, r²SCAN single point with density of states (20 atoms, 80 k-points, 640-point k-mesh for the density of states): 52 s on 16 vCPUs (AMD EPYC)."]}}